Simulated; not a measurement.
{"formula": "ScAl3N4", "space_group": "Cm", "property": "point defect", "of": {"defect": "Mg on Sc's site"}, "method": {"name": "r²SCAN supercell at one k-point, searched from several starting structures in PBEsol, relaxed in VASP, given its energies by single points in our DFT code, corrected for its size, and set against HSE06's band edges", "program": "VASP 6.6.1 for the supercells' structures, with our DFT code for their energies, our DFT code for the band edges and the permittivity, and pydefect 0.10.1 for the correction", "known_error": "Twenty-four acceptors' levels were 0.26 eV from measured ones on average, and mostly too deep; formation energies were 0.5 eV off for Schottky and Frenkel pairs, nearly all in halides, and a like calculation of neutral oxygen vacancies was 0.8 eV off. All those tests but the oxygen vacancies' had VASP's energies for the supercells, and not our DFT code's. The cells weren't relaxed again in our DFT code, which would usually change the energies only slightly. A capture's relaxation and emission peak are more sensitive to that."}, "notes": ["Charges from +1 to −1 were calculated, in a supercell of 72 atoms whose images lie 9.6 Å apart. There, at one mean-value k-point, away from Γ, VASP relaxed eight defect structures with PBEsol, and then, with r²SCAN, the best at each charge that the defect held. A relaxation stops, often at its first step in the second functional, once it is predicted to gain under 4 meV more in the first or 8 meV in the second, and that gain is counted. One that runs out of steps may have up to 50 meV left. The size correction (after Kumagai and Oba) uses a static permittivity of 9.0 to 10.9 by axis.", "The remaining notes are on the crystal's structure and ground state.", "The gap in r²SCAN is typically 20 to 30% too narrow, by our tests."], "caution": "Some of these results are doubtful; see the notes after them.", "structure": {"cell": {"a": 11.564, "b": 3.205, "c": 5.596, "beta": 118.94}, "sites": [["Sc", "2a", 0, 0, 0], ["Al", "2a", 0.2402, 0, 0.8994], ["Al", "2a", 0.4946, 0, 0.4882], ["Al", "2a", 0.7479, 0, 0.4151], ["N", "2a", 0.052, 0, 0.6956], ["N", "2a", 0.3007, 0, 0.2941], ["N", "2a", 0.5628, 0, 0.2479], ["N", "2a", 0.7946, 0, 0.7943]], "relaxed_in": "r²SCAN", "starting_structure": "an ordered model of a disordered alloy, made by putting other elements into a structure from the Materials Project or the Crystallography Open Database and relaxing it with the learned potential PET-OMat"}, "values": {"host_band_gap_eV": 5.03, "stable_charges": null, "transition_levels": [{"charges": "0/-1", "above_valence_band_eV": null, "below_conduction_band_eV": null}], "formation_energy_with_fermi_level_at_valence_band_top_eV": {"+1": null, "0": 1.02, "-1": 2.18}, "formation_energy_with_fermi_level_in_mid_gap_eV": -0.34, "growth_for_these_energies": {"favours_the_defect": "most", "chemical_potentials_from_elements_at_0_K_eV": {"Mg": -0.85, "Sc": -3.33}, "in_equilibrium_with": ["the phases into which the crystal would decompose, in its place", "N₂ gas at 1000 K and 1 bar", "solid AlN from the Materials Project", "solid Mg₃N₂ from the Materials Project"]}, "unpaired_electrons": {"0": 1, "-1": 0}, "capture_of_a_carrier": {"charge_before": 0, "captures": "electron", "zero_phonon_line_eV": 3.87, "relaxation_energy_eV": 0.56, "mean_phonon_energy_meV": 73, "huang_rhys_factor": 7.6, "classical_barrier_to_nonradiative_capture_eV": 4.93, "emission_peak_if_radiative_eV": 3.31, "emission_width_at_300_K_eV": 0.5}}, "ground_state": {"method": "r²SCAN", "program": "our DFT code", "energy_above_hull_meV_per_atom": 157, "magnetic_order": "none"}, "notes_on_the_results": {"notes": ["Aligned by the mean electrostatic potential, HSE06's valence-band top lies 0.70 eV below r²SCAN's, and its conduction-band bottom 0.05 eV above r²SCAN's, whose gap is 4.28 eV with the supercell's settings. Unless it is said below, a deep level stays put while those edges move, so its depth changes by that edge's shift.", "The formation energies and levels are from single points in our DFT code with r²SCAN, at the same k-point, on the structures that VASP relaxed: the perfect cell's and the defect's at charges of +1, 0 and −1, and also as the trapped hole distorts it. The elements' energies are our DFT code's too, as the chemical potentials are. The structures, the spins, the orbitals that decide which states count and the relaxation that follows a capture are VASP's. So are r²SCAN's own gap and band edges above, and the energy by which the perfect crystal traps a carrier, which therefore compares only roughly with the energies here.", "It isn't known whether the defect can turn positive.", "At a charge of −1, it has 4 N at 2.01 to 2.06 Å, where Sc had 4 N at 2.01 to 2.08 Å. At a charge of 0, with one unpaired electron and 66% of the atoms' spin on two N, it has 4 N at 2.01 Å, where Sc had 4 N at 2.01 to 2.08 Å.", "At a charge of +1 it or the atoms near it can rearrange, but the best such structure that was found didn't come out stable: it has 4 N at 1.94 to 1.98 Å, where Sc had 4 N at 2.01 to 2.08 Å, and lies 0.4 Å off the site, and 2 N atoms have moved 0.7 Å off their sites.", "These energies put the crystal 157 meV per atom above its competing phases of other formulas, so it is taken as level with them, which narrows the chemical potentials' range or fixes them.", "At a charge of 0 the defect can capture an electron from the conduction-band bottom, which frees 3.87 eV. The atoms then move, by 1.2 amu^½ Å in mass-weighted distance, and give 0.56 eV to phonons, so the emission peaks at 3.31 eV. Of that relaxation, 0.20 eV is the correction for the cell's size, mostly for the ions' polarisation beyond it. The motion and its forces are only those within the cell. By the forces that set off that motion, the phonons' mean energy is 73 meV, and so the Huang–Rhys factor is 7.6. That makes the band 0.48 eV wide at half its height in the cold, and 0.50 eV at 300 K. The two states' parabolas cross 4.9 eV up, which is the classical barrier to capture without light. Any error in HSE06's gap passes into these energies. Stiff modes rule the phonons' mean energy, so the Huang–Rhys factor is a lower bound. The electron is taken from its band's edge, though by this method it first traps itself in this crystal, by 0.18 eV, which would lower the zero-phonon line by as much. In our tests in GaN, this method's emission peaks were 0.15 to 0.9 eV too low.", "N₂ is taken as no richer than at 1000 K and 1 bar, and all else is at 0 K. With the Fermi level less than 2.85 eV below the conduction-band bottom its energy is below zero, so it would form until it had pushed the Fermi level back. No growth is in equilibrium with so unstable a crystal. Its own atoms' chemical potentials are on average 0.16 eV higher than those that are used, and one element's may be several times that, which would shift the formation energies, but not the levels.", "Only the nearest neighbours are listed, so longer bonds may be left out. HSE06 often makes so wide a gap too narrow, by a few tenths of an eV or, in the widest, by over 2 eV, so levels may lie further from one edge or both than is given, and one just inside the true gap may be missed. The edges' error also passes into the formation energies of charged states, and of those with a shallow or localised carrier.", "With two or more holes, this defect may have a lower structure than the search found, since the atoms around it can then bond or move in more ways than were tried. So the values that this is likeliest to change aren't given, and the others are for the structures that were found."]}, "run_times": {"this_property": ["Our DFT code, r²SCAN single point, 6 runs: from 5 s (8 atoms, 96 k-points) to 68 s (72 atoms, 1 k-point, spin-polarised) on 4 vCPUs, summing to 3.5 min.", "Our DFT code, HSE06 single point with band energies (8 atoms, 72 k-points, bands at 6 k-points): 33 s on 16 vCPUs (AMD EPYC).", "Our DFT code, r²SCAN single point with band energies, 2 runs (8 atoms, 225 k-points): 9 s (bands at 4 k-points) and 12 s (bands at 19 k-points) on 4 vCPUs.", "Our DFT code, r²SCAN DFPT Γ-point phonons, permittivity and Born charges with their ground state (8 atoms, 96 k-points, further k-points of its own for the field's response): 12 s on 16 vCPUs (AMD EPYC).", "pydefect, finite-size charge corrections, 17 runs: 2 to 4 s each on 4 vCPUs, summing to 41 s.", "Its runs, timed or not, include those on the perfect crystal, and any on an element, but not those behind its hull of competing phases."]}}